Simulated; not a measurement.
{"step": "Al(C2H5)2F* → Al(C2H5)F* + C2H5*", "face": "RuAl(100)", "about": "Part of a network of reactions for the thermal atomic layer deposition of RuAl on itself. The slab was cut from the crystal at rev-vdW-DF2's lattice (a = 2.993 Å), and is 8.8 Å thick, with its lowest 57% of atoms held and Al outermost. In rev-vdW-DF2 it had the lowest surface energy of 8 endings of 5 low-index faces that aren't polar, each in its smallest cell, at chemical potentials midway between those of the film's equilibria with its two neighbouring solids. In rev-vdW-DF2's tests of this slab with Cl, CO and an adatom, a finer k-mesh than the energies' moved an energy of adsorption by up to 0.02 eV (0.9%), a wider cell (where the site was the same) by 0.02 eV (0.9%), and more held layers by 0.02 eV (1.2%), where the percentages are of those energies' mean size.", "method": "Plane-wave PAW DFT in our DFT code. rev-vdW-DF2 made the structures and vibrations, from starts that learned potentials proposed, and r²SCAN+rVV10, optB88-vdW and RPBE are single points on those structures. optB88-vdW is close kin to rev-vdW-DF2, so their agreement shows little, and RPBE has no dispersion, so it binds large fragments too weakly. A star marks what is adsorbed. Each fragment is alone in its cell on a clean face, where a film that grows is crowded and rough. Energies are electronic, with no zero-point energy unless they say so. The slab is Al48Ru36, with its lowest 48 atoms held, in a cell of 1.07 nm² by 27.5 Å, with a dipole correction. Its k-mesh is 2×2 shifted for structures and 3×3 for energies, which are extrapolated from a Gaussian smearing of 0.2 eV. Each energy had a search for lower electronic states. rev-vdW-DF2's also tested for a magnet, and the other methods have spin only where it found one. Wavenumbers are with the slab held still, so by the reduced mass the stretch of a bond to one of its atoms is too low, by up to about half where that atom is much the lighter. Reactants and products are each at their lowest found, and apart, from runs that aren't among those timed here. Free molecules and solids were relaxed in rev-vdW-DF2 too, in cells and meshes of their own, and each method has one cutoff for them and the slab. Atoms count as bonded within 1.22 times the sum of their covalent radii plus 0.1 Å, and hollows of different stacking aren't told apart.", "search": "The learned potential PET-MAD began 18 scans and 40 guesses with the bonds half made, and refined the lowest, which it also tried at 24 other places. Another learned potential climbed from 32 copies of the lowest tops. DFT tried 4 of the lowest paths, and a lower one may exist. Moves between sites and conformers are taken to be faster than the step. One calculator jumped between all these structures, which is the likely cause of any warning on its trajectory's energy.", "known_errors": ["Against 15 barriers of small molecules on Ru, Rh, Ir and NiAl, derived from measurements (three are those of functionals that match molecular beams, one of them RPBE), the mean absolute error was 0.41 eV (46% of the mean size) in rev-vdW-DF2, 0.50 (55%) in r²SCAN+rVV10, 0.35 (39%) in optB88-vdW and 0.16 (18%) in RPBE. On average rev-vdW-DF2 put the 7 from the gas 0.56 eV (77%) too low, the 5 splittings on the surface 0.29 eV (31%) too low and the 3 recombinations 0.28 eV (22%) too high. In rev-vdW-DF2, 29 differences between them of over 0.2 eV (0.87 on average) were 58% off, and 86% had the right sign. So rev-vdW-DF2 missed our pass mark (0.2 eV and 25%, with differences under 50% off and 85% right in sign). RPBE met it. Trends between faces are barely tested. No measured case had a halogen, a precursor or a large ligand, or was on Mo or a silicide.", "In all 26 whole reactions that were checked against tabulated enthalpies (of metal halides, carbonyls and RuO₄), all four methods put the way from the gaseous precursor to the film too far uphill, by a mean 1.6 to 1.9 eV a molecule (47% to 57% of the mean size). Their spread doesn't show this error, and how it's shared among the steps is unknown.", "A random 162 steps were searched again on PET-MAD alone, about three times as hard and from another seed. In rev-vdW-DF2 its top was over 0.1 eV lower (about 14% of a typical barrier) in 24, and that much higher in 11. Only 10 of the lower ones were converged saddles that lead to the products, and those were at most 0.5 eV lower.", "As a test of the program alone, VASP made r²SCAN+rVV10 single points on the same structures for 1099 steps of smaller fragments without spin. Its barriers differed from our DFT code's by a mean 0.004 eV (0.6% of their mean size), and by at most 0.03."], "outcome": "The top is a saddle that was converged on DFT's forces, with a negative curvature along its mode. DFT relaxations from its two sides gave the structures before and after it. Those could stop at 0.05 eV/Å, so either may be a shelf and no true minimum.", "top_above_the_reactants_eV": {"rev-vdW-DF2": 0.87, "r²SCAN+rVV10": 1.21, "optB88-vdW": 0.81, "RPBE": 0.78, "range": "0.43 eV, 47% of their mean size (0.40 eV without RPBE)"}, "top_above_the_free_molecule_eV": {"rev-vdW-DF2": -1.21, "r²SCAN+rVV10": -1.15, "optB88-vdW": -1.32, "RPBE": -0.23, "range": "1.09 eV, 112% of their mean size (0.17 eV without RPBE)", "signs": "agree"}, "reaction_energy_eV": {"rev-vdW-DF2": 0.42, "r²SCAN+rVV10": 0.64, "optB88-vdW": 0.37, "RPBE": 0.24, "range": "0.40 eV, 96% of their mean size (0.27 eV without RPBE)", "signs": "agree"}, "rates": {"about": "By transition-state theory, at kT/h over the highest in free energy of the top and the two sides, with no tunnelling, diffusion or count of equivalent paths. Where two fragments meet, a constant is per site, and is to be multiplied by both coverages. The adsorbate's atoms vibrate harmonically on a rigid slab, with imaginary modes and those under 50 cm⁻¹ raised to that, which understates the entropy of what is loosely bound.", "°C": [200, 300, 400], "forward": {"rev-vdW-DF2_zero_point_change_to_the_top_eV": -0.02, "rev-vdW-DF2_prefactor_over_the_top_at_300_°C_per_s": "4.8e+12", "log10_rate_constant_per_s": {"rev-vdW-DF2": [3.6, 5.2, 6.3], "r²SCAN+rVV10": [0.0, 2.3, 3.8], "optB88-vdW": [4.3, 5.8, 6.8], "RPBE": [4.6, 6.0, 7.1], "range": [4.6, 3.7, 3.3], "range_without_RPBE": [4.3, 3.5, 3.0]}}, "backward": {"rev-vdW-DF2_zero_point_change_to_the_top_eV": 0.0, "rev-vdW-DF2_prefactor_over_the_top_at_300_°C_per_s": "1.3e+12", "log10_rate_constant_per_s": {"rev-vdW-DF2": [7.3, 8.2, 8.8], "r²SCAN+rVV10": [6.1, 7.2, 7.9], "optB88-vdW": [7.5, 8.3, 8.9], "RPBE": [6.4, 7.4, 8.1], "range": [1.4, 1.1, 1.0], "range_without_RPBE": [1.4, 1.1, 1.0]}}, "from_the_gas": {"about": "Of an ideal gas that is trapped at every collision, and then either leaves or takes this step, on 15 sites a nm².", "collisions_per_site_and_s_at_10_Pa": [7900.0, 7200.0, 6600.0], "log10_chance_per_collision": {"rev-vdW-DF2": [0.0, 0.0, 0.0], "r²SCAN+rVV10": [0.0, 0.0, 0.0], "optB88-vdW": [0.0, 0.0, 0.0], "RPBE": [-4.2, -4.5, -4.7], "range": [4.2, 4.5, 4.7], "range_without_RPBE": [0.0, 0.0, 0.0]}}}, "in_rev-vdW-DF2": {"apart": {"Al(C2H5)2F*": "Al to 4 Al and 1 Ru; C to 1 Al; F to 1 Al", "Al(C2H5)F*": "Al to 4 Al and 1 Ru; F to 1 Al", "C2H5*": "C to 1 Al"}, "along_the_path": {"before": {"eV_against_the_top_on_the_structures_mesh": -0.84, "parting_Al1–C9_Å": 2.13, "bonded": "Al to 4 Al and 1 Ru; C to 1 Al; F to 1 Al"}, "top": {"eV_against_the_top_on_the_structures_mesh": 0.0, "parting_Al1–C9_Å": 3.43, "bonded": "Al to 2 Al; C to 1 Al; F to 1 Al"}, "after": {"eV_against_the_top_on_the_structures_mesh": -0.1, "parting_Al1–C9_Å": 3.5, "bonded": "Al to 2 Al; C to 1 Al; F to 1 Al"}}, "at_the_top": {"bonds_to_the_slab_Å": {"Al1–Al(s)": [2.49, 2.94], "C9–Al(s)": [2.04], "F16–Al(s)": [1.9]}, "own_bonds_Å": {"Al1–C2": 1.98, "C2–C5": 1.54, "C9–C12": 1.53, "Al1–F16": 1.84}, "bader_charge_e": -1.54, "bader_charges_e": {"Al1": 0.96, "C2": -0.66, "C5": 0.03, "C9": -0.61, "C12": 0.02, "F16": -0.98}, "work_function_eV": {"clean": 3.36, "with_it": 3.74}, "largest_move_of_a_slab_atom_Å": 0.32, "wavenumbers_cm-1": "38i 38 65 82 92 108 117 166 188 203 216 237 243 253 319 426 467 559 572 607 865 889 914 929 975 983 1147 1157 1195 1208 1342 1359 1379 1395 1403 1436 1438 1451 2791 2851 2907 2909 2919 2959 2962 2968 2970 2992", "structure_Å": "Al1 0.00 0.00 2.15; C2 0.93 -0.16 3.89; H3 0.28 0.38 4.61; H4 0.99 -1.19 4.25; C5 2.32 0.50 3.86; H6 2.28 1.53 3.46; H7 3.02 -0.07 3.22; H8 2.78 0.55 4.86; C9 0.79 -3.33 2.30; H10 0.28 -4.32 2.34; H11 0.16 -2.67 2.92; C12 2.17 -3.47 2.94; H13 2.74 -2.53 2.90; H14 2.13 -3.81 3.99; H15 2.79 -4.23 2.41; F16 -1.54 -1.00 2.02; Al(s) -0.10 1.46 0.13; Al(s) -1.80 -1.16 0.14; Al(s) 0.75 -2.87 0.31"}}, "notes": ["No barrier was sought between the gas and its adsorbed state."], "run_times": ["a search for a fragment's poses with the learned potential PET-MAD (100 atoms): 704 s on 16 vCPUs (Intel Xeon).", "a search for a step's saddles with the learned potential PET-MAD (100 atoms): 1,474 s on 16 vCPUs (AMD EPYC).", "rev-vdW-DF2 search for a saddle and its ends in our DFT code, with the learned potential PET-MAD choosing the steps, 2 runs (100 atoms): 512 to 866 s each on 16 vCPUs (AMD EPYC).", "rev-vdW-DF2 relaxation of a slab in our DFT code (84 atoms): 28 s on 16 vCPUs (AMD EPYC).", "rev-vdW-DF2 single point on a slab in our DFT code, with a search for lower electronic states, 3 runs (84 to 100 atoms): 16 to 241 s each on 16 vCPUs (AMD EPYC).", "r²SCAN+rVV10 single point on a slab in our DFT code, with a search for lower electronic states, 2 runs (84 to 100 atoms): 105 to 126 s each on 16 vCPUs (AMD EPYC).", "optB88-vdW single point on a slab in our DFT code, with a search for lower electronic states, 2 runs (84 to 100 atoms): 30 to 64 s each on 16 vCPUs (AMD EPYC).", "RPBE single point on a slab in our DFT code, with a search for lower electronic states, 2 runs (84 to 100 atoms): 25 to 35 s each on 16 vCPUs (AMD EPYC).", "searches for saddles and their ends with a learned potential, and not DFT (100 atoms): 11 s on one shared H100.", "rev-vdW-DF2 force constants of an adsorbate by finite differences in our DFT code, 3 runs (100 atoms): 578 to 1,296 s each on 16 vCPUs (AMD EPYC, Intel Xeon)."]}